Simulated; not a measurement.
{"formula": "NiRhCu14", "space_group": "Amm2", "property": "relaxed structure and formation energy", "method": {"name": "r²SCAN", "program": "dft", "known_error": "On alloys and other crystals with few anions or none in our tests, it missed measured formation enthalpies by 0.05 eV per atom and volumes by 1.5% on average. Its competing phases and elements may have used any of our builds. Put on one zero, their energies agreed within 0.13 meV per atom in nine of ten, but about one magnetic run in fifty ended in another state."}, "notes": ["A learned potential took the relaxation's first steps, and DFT finished it. No distortion of lower symmetry was looked for, except any that an order of spins or orbitals brings, so the crystal may be unstable against one.", "The hull is built from a list of measured and predicted phases of these elements, in the same method. Most of those were relaxed by a learned potential and then loosely by DFT, which in a few left the potential's cell as it was.", "In our tests the cohesive energies of 22 transition metals missed by 0.4 eV per atom on average, and a compound carries its elements' errors in proportion.", "The states at the Fermi level are averaged over about 0.1 eV.", "A label such as Cu1 counts that element's sites, in the structure's order.", "The formation energy is relative to ferromagnetic fcc Ni, fcc Rh and fcc Cu.", "Our list of phases has no other structure of this formula, so none was compared."], "structure": {"cell": {"a": 8.294, "b": 5.079, "c": 8.78}, "sites": [["Ni", "2a", 0, 0, 0], ["Rh", "2a", 0, 0, 0.4983], ["Cu", "2b", 0.5, 0, 0.1638], ["Cu", "2b", 0.5, 0, 0.6645], ["Cu", "4c", 0.248, 0, 0.831], ["Cu", "4c", 0.2535, 0, 0.3295], ["Cu", "4d", 0, 0.2485, 0.2477], ["Cu", "4e", 0.5, 0.2486, 0.913], ["Cu", "8f", 0.2523, 0.2476, 0.0806]], "relaxed_in": "r²SCAN", "before_relaxation": {"source": "a calculated one from the Alexandria database", "space_group": "Amm2", "cell": {"a": 8.381, "b": 5.188, "c": 8.86}, "sites": [["Ni", "2a", 0, 0, 0], ["Rh", "2a", 0, 0, 0.4986], ["Cu", "2b", 0.5, 0, 0.1615], ["Cu", "2b", 0.5, 0, 0.662], ["Cu", "4c", 0.2475, 0, 0.8293], ["Cu", "4c", 0.2531, 0, 0.3283], ["Cu", "4d", 0, 0.248, 0.2478], ["Cu", "4e", 0.5, 0.2485, 0.9107], ["Cu", "8f", 0.252, 0.2472, 0.079]]}}, "values": {"formation_energy_eV_per_atom": 0.019, "energy_above_hull_meV_per_atom": 19, "cohesive_energy_eV_per_atom": 4.02, "band_gap_eV": 0.0, "states_at_fermi_level_per_eV_per_atom": 0.44, "unenhanced_sommerfeld_coefficient_mJ_per_K2_per_mol_of_atoms": 1.05, "density_g_per_cm3": 9.44, "volume_Å3_per_atom": 11.56, "magnetic_order": "none", "dimensions_of_bonding": 3, "is_polar": true, "nearest_neighbours_Å": {"Cu–Cu": 2.51, "Ni–Cu": 2.51, "Rh–Cu": 2.53}, "neighbours": {"Ni": "10 Cu (2 at 2.51, 6 at 2.54 and 2 at 2.56 Å) and 2 Rh at 2.54 Å [anticuboctahedron]", "Rh": "10 Cu at 2.53 to 2.57 Å and 2 Ni at 2.54 Å [anticuboctahedron]", "Cu1, Cu2 and Cu6": "12 Cu at 2.51 to 2.55 Å [anticuboctahedron]", "Cu3": "11 Cu (4 at 2.53, 2 at 2.54 and 5 at 2.55 Å) and 1 Ni at 2.54 Å [cuboctahedron]", "Cu4": "11 Cu at 2.51 to 2.56 Å and 1 Rh at 2.57 Å [cuboctahedron]", "Cu5": "2 Ni at 2.51 and 2.56 Å, 8 Cu at 2.52 to 2.56 Å and 2 Rh at 2.53 and 2.54 Å [anticuboctahedron]", "Cu7": "10 Cu at 2.52 to 2.56 Å, 1 Ni at 2.54 Å and 1 Rh at 2.56 Å [cuboctahedron]"}, "lowest_mixture_of_other_formulas": [{"formula": "Cu", "share_of_atoms": 0.875}, {"formula": "Ni4Rh", "space_group": "I4/m", "share_of_atoms": 0.078, "formation_energy_eV_per_atom": -0.002, "structure_is_from": "Alexandria"}, {"formula": "Rh", "share_of_atoms": 0.047}], "energy_above_that_mixture_meV_per_atom": 19}, "notes_on_the_results": {"notes": ["No lower state came from starting with parallel or opposed spins. The first, coarse run had moments, which died in the relaxation."]}, "run_times": {"relaxation_and_ground_state": ["The learned potential PET-OMat, first guess at the structure, which DFT may not use (16 atoms): 9 s on 4 vCPUs (Intel Xeon).", "r²SCAN single point, 3 runs (16 atoms): from 45 s (192 k-points, light settings) to 60 s (48 k-points, spin-polarised) on 4 vCPUs (Intel Xeon), summing to 2.5 min.", "r²SCAN single point, 9 runs: from 29 s (16 atoms, 180 k-points, spin-polarised, light settings) to 2.8 min (32 atoms, 90 k-points, spin-polarised, light settings) on 16 vCPUs, summing to 11 min.", "r²SCAN relaxation, 2 runs (16 atoms, 216 k-points, spin-polarised, 5 steps): 1.7 to 2.2 min each on 16 vCPUs (Intel Xeon).", "r²SCAN single point with band energies (16 atoms, 256 k-points, bands at 222 k-points): 53 s on 16 vCPUs (Intel Xeon).", "Together these used 4.2 vCPU-hours."]}}